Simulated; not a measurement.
{"formula": "C2H6KO6P", "space_group": "P2_1/c", "property": "refractive index and optical absorption", "method": {"name": "r²SCAN+rVV10 by independent particles, moved to HSE06's gap, without excitons, local fields, phonons or spin–orbit coupling", "program": "dft", "known_error": "In our tests on 54 crystals with direct gaps over 1.2 eV, it missed the refractive index measured below the gap by 3% on average, while Abbe numbers were about a quarter too high, and absorption near the edge was often only half the measured."}, "notes": ["The onsets share the error of HSE06's gap. In our tests on 19 crystals other than halides to which it gave over 6 eV, HSE06 missed the measured gap, mostly an edge of absorption, by 0.65 eV on average, and was usually too narrow.", "Coordinates of k are in the reciprocal axes of the conventional cell.", "The remaining notes are on the crystal's structure and ground state.", "The gap in r²SCAN+rVV10 is typically 20 to 30% too narrow, by our tests."], "caution": "The crystal's structure or ground state is in some doubt; see the notes after the results.", "structure": {"cell": {"a": 6.935, "b": 5.958, "c": 15.98, "beta": 98.28}, "sites": [["K", "4e", 0.1695, 0.1168, 0.3289], ["H", "4e", 0.0171, 0.2061, 0.1212], ["H", "4e", 0.1516, 0.732, 0.0521], ["H", "4e", 0.2005, 0.0359, 0.9436], ["H", "4e", 0.304, 0.6471, 0.3937], ["H", "4e", 0.4108, 0.7261, 0.0546], ["H", "4e", 0.4964, 0.7266, 0.7788], ["C", "4e", 0.2892, 0.6716, 0.0864], ["C", "4e", 0.3128, 0.7507, 0.1761], ["P", "4e", 0.288, 0.1352, 0.5836], ["O", "4e", 0.1339, 0.1981, 0.6443], ["O", "4e", 0.1751, 0.6971, 0.7119], ["O", "4e", 0.1784, 0.575, 0.3976], ["O", "4e", 0.2255, 0.213, 0.4948], ["O", "4e", 0.4874, 0.2104, 0.6264], ["O", "4e", 0.4938, 0.7489, 0.2147]], "relaxed_in": "r²SCAN+rVV10", "starting_structure": "a measured one from the Crystallography Open Database"}, "values": {"refractive_index_at_long_wavelengths": 1.55, "electronic_permittivity": 2.39, "refractive_index_at_589_nm": 1.56, "refractive_index_at_589_nm_by_polarisation": {"along b": 1.52, "perpendicular to the ab plane": 1.57, "along a": 1.59}, "birefringence_at_long_wavelengths": 0.065, "birefringence_at_589_nm": 0.067, "abbe_number": 68, "onset_of_direct_absorption_at_1_per_μm_eV": 7.05, "onset_above_band_gap_eV": 0.05, "onset_of_direct_absorption_at_10_per_μm_eV": 7.09, "direct_absorption_at_589_nm_per_μm": 0, "efficiency_of_an_ideal_solar_cell_0.5_μm_thick_by_direct_absorption_percent": 0.0}, "ground_state": {"method": "r²SCAN+rVV10", "program": "dft", "energy_above_hull_meV_per_atom": 98, "magnetic_order": "none"}, "notes_on_the_results": {"notes": ["Every transition is moved up by 1.33 eV, which makes the least direct gap 7.05 eV, as in HSE06. The band gap in HSE06 is 7.00 eV, and without phonons nothing is absorbed between the two.", "The transition across r²SCAN+rVV10's least direct gap, at a point near k = (0, 0.28, 0), is weak: its Kane energy 2|p|²/m is 0.14 eV, as a mean over polarisations. The first transition at that point whose mean Kane energy is 1 eV or more lies 0.83 eV higher. But absorption is strong just above that gap, so the transition across the least direct gap doesn't describe the edge.", "The polarisations' onsets lie close together: their spread, from where one reaches 1 per μm to where all do, is 0.06 eV.", "Up to 14 eV, the mean ε₂, smoothed by 0.1 eV, has peaks of 0.70 at 7.2 eV, 1.6 at 7.9 eV, 1.4 at 8.6 eV and 2.1 at 10.8 eV.", "The remaining notes are on the crystal's structure and ground state.", "Its volume ends 5% smaller than in the measured structure from which it began."]}, "run_times": {"this_property": ["HSE06 single point with band energies (64 atoms, 8 k-points, bands at 7 k-points): 36 s on 16 vCPUs (AMD EPYC).", "r²SCAN+rVV10 single point with independent-particle optics (64 atoms, 32 k-points, 16-point k-mesh for the optics, 294 bands, k·p interpolation between the k-points): 46 s on 16 vCPUs (AMD EPYC).", "r²SCAN+rVV10 single point with independent-particle optics (64 atoms, 32 k-points, 1 k-point for the optics, 113 empty bands): 37 s on 16 vCPUs (AMD EPYC).", "Together these used 32 vCPU-minutes."]}}